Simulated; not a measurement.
{"formula": "ZrTiNi2Cu2Al2", "space_group": "P-4m2", "property": "relaxed structure and formation energy", "method": {"name": "r²SCAN", "program": "dft", "known_error": "On alloys and other crystals with few anions or none in our tests, it missed measured formation enthalpies by 0.05 eV per atom and volumes by 1.5% on average. Its competing phases and elements may have used any of our builds. Put on one zero, their energies agreed within 0.13 meV per atom in nine of ten, but about one magnetic run in fifty ended in another state."}, "notes": ["A learned potential took the relaxation's first steps, and DFT finished it. No distortion of lower symmetry was looked for, except any that an order of spins or orbitals brings, so the crystal may be unstable against one.", "The hull is built from a list of measured and predicted phases of these elements, in the same method. Most of those were relaxed by a learned potential and then loosely by DFT, which in a few left the potential's cell as it was.", "In our tests the cohesive energies of 22 transition metals missed by 0.4 eV per atom on average, and a compound carries its elements' errors in proportion.", "The states at the Fermi level are averaged over about 0.1 eV.", "A label such as Al1 counts that element's sites, in the structure's order.", "Our list of phases has no other structure of this formula, so none was compared."], "values": {"formation_energy_eV_per_atom": -0.503, "energy_above_hull_meV_per_atom": 20, "cohesive_energy_eV_per_atom": 4.83, "band_gap_eV": 0.0, "states_at_fermi_level_per_eV_per_atom": 0.45, "unenhanced_sommerfeld_coefficient_mJ_per_K2_per_mol_of_atoms": 1.05, "density_g_per_cm3": 6.63, "volume_Å3_per_atom": 13.7, "magnetic_order": "none", "dimensions_of_bonding": 3, "is_polar": false, "nearest_neighbours_Å": {"Cu–Al": 2.54, "Ti–Cu": 2.54, "Ni–Al": 2.55, "Ti–Ni": 2.55, "Zr–Ni": 2.67}, "neighbours": {"Zr": "4 Ni at 2.67 Å, 4 Cu at 2.68 Å and 6 Al (4 at 3.01 and 2 at 3.03 Å)", "Ti": "4 Cu at 2.54 Å, 4 Ni at 2.55 Å and 6 Al (4 at 3.01 and 2 at 3.03 Å)", "Ni": "2 Ti at 2.55 Å, 4 Al (2 at 2.55 and 2 at 2.67 Å), 2 Zr at 2.67 Å and 5 Cu (1 at 2.81 and 4 at 3.01 Å)", "Cu": "2 Ti at 2.54 Å, 4 Al (2 at 2.54 and 2 at 2.68 Å), 2 Zr at 2.68 Å and 5 Ni (1 at 2.81 and 4 at 3.01 Å)", "Al1": "4 Ni at 2.67 Å, 4 Cu at 2.68 Å, 4 Zr at 3.01 Å and 2 Ti at 3.03 Å", "Al2": "4 Cu at 2.54 Å, 4 Ni at 2.55 Å, 4 Ti at 3.01 Å and 2 Zr at 3.03 Å"}, "lowest_mixture_of_other_formulas": [{"formula": "Ni2TiAl", "space_group": "Fm-3m", "share_of_atoms": 0.426, "formation_energy_eV_per_atom": -0.636, "structure_is_from": "the Materials Project"}, {"formula": "Zr6Cu16Al7", "space_group": "Fm-3m", "share_of_atoms": 0.287, "formation_energy_eV_per_atom": -0.39, "structure_is_from": "the Materials Project"}, {"formula": "Zr3NiCu2Al3", "space_group": "P-62m", "share_of_atoms": 0.167, "formation_energy_eV_per_atom": -0.569, "structure_is_from": "OQMD"}, {"formula": "TiNiCuAl", "space_group": "F-43m", "share_of_atoms": 0.074, "formation_energy_eV_per_atom": -0.502, "structure_is_from": "Alexandria"}, {"formula": "Zr14Cu51", "space_group": "P-6", "share_of_atoms": 0.046, "formation_energy_eV_per_atom": -0.176, "structure_is_from": "the Materials Project"}], "energy_above_that_mixture_meV_per_atom": 20}, "structure": {"cell": {"a": 4.252, "c": 6.059}, "sites": [["Zr", "1a", 0, 0, 0], ["Ti", "1c", 0.5, 0.5, 0.5], ["Ni", "2g", 0, 0.5, 0.2662], ["Cu", "2g", 0, 0.5, 0.7305], ["Al", "1b", 0.5, 0.5, 0], ["Al", "1d", 0, 0, 0.5]], "relaxed_in": "r²SCAN", "before_relaxation": {"source": "a calculated one from the Open Quantum Materials Database", "space_group": "P-4m2", "cell": {"a": 4.282, "c": 6.072}, "sites": [["Zr", "1a", 0, 0, 0], ["Ti", "1c", 0.5, 0.5, 0.5], ["Ni", "2g", 0, 0.5, 0.2679], ["Cu", "2g", 0, 0.5, 0.7309], ["Al", "1b", 0.5, 0.5, 0], ["Al", "1d", 0, 0, 0.5]]}}, "notes_on_the_results": {"notes": ["The formation energy is relative to ω-Zr (lower in r²SCAN than its usual form), ω-Ti (lower in r²SCAN than its usual form), ferromagnetic fcc Ni, fcc Cu and fcc Al.", "No lower state came from starting with parallel or opposed spins."]}, "run_times": {"relaxation_and_ground_state": ["The learned potential PET-OMat, first guess at the structure, which DFT may not use (8 atoms): 9 s on 4 vCPUs (AMD EPYC).", "r²SCAN single point, 11 runs: from 9 s (8 atoms, 256 k-points, light settings) to 38 s (16 atoms, 128 k-points, spin-polarised, light settings) on 4 vCPUs (AMD EPYC), summing to 3.9 min.", "r²SCAN relaxation (8 atoms, 360 k-points, 5 steps): 20 s on 4 vCPUs (AMD EPYC).", "r²SCAN single point with band energies (8 atoms, 392 k-points, bands at 193 k-points): 25 s on 4 vCPUs (AMD EPYC).", "Together these used 19 vCPU-minutes."]}}